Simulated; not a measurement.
{"formula": "TlTaS3", "space_group": "Pnma", "property": "relaxed structure and ground state", "method": {"name": "r²SCAN", "program": "VASP 6.6.1", "in_general": "The crystal is relaxed with density functional theory in VASP, a plane-wave PAW code, using r²SCAN, a meta-GGA functional, with spin. DFT starts from a learned potential's guess (PET-MAD or PET-OMat) where that lies near the starting structure, and from the starting structure too where the guess goes far. A few collinear magnetic orders are tried wherever a moment survives, and the relaxation keeps the starting symmetry unless such an order lowers it. All this is at 0 K, for perfectly ordered crystals, without zero-point energy, spin–orbit coupling, a Hubbard U or long-range dispersion forces. VASP gives the energies, forces and stresses, and our own optimiser moves the atoms and the cell, with the stress corrected for the finite cutoff.", "caveats": ["Spin–orbit coupling, which is left out, may narrow or close this gap. In our tests on 202 insulators with thallium, pooled over methods from PBE and r²SCAN to hybrids and G₀W₀, it took 0.15 eV off the gap in the median, and up to 1.0."]}, "values": {"volume_Å3_per_atom": 23.75, "density_g_per_cm3": 6.73, "formation_energy_eV_per_atom": -0.963, "cohesive_energy_eV_per_atom": 4.72, "band_gap_eV": 0.73, "least_direct_gap_eV": 0.75, "magnetic_order": "none"}, "structure": {"cell": {"a": 9.336, "b": 3.519, "c": 14.455}, "sites": [["Tl", "4c", 0.0255, 0.25, 0.1726], ["Ta", "4c", 0.339, 0.25, 0.9306], ["S", "4c", 0.2462, 0.25, 0.7876], ["S", "4c", 0.3081, 0.25, 0.5], ["S", "4c", 0.4791, 0.25, 0.098]], "relaxed_in": "r²SCAN", "starting_structure": "a measured one from the Crystallography Open Database", "before_relaxation": {"space_group": "Pnma", "cell": {"a": 9.228, "b": 3.503, "c": 14.209}, "sites": [["Tl", "4c", 0.0272, 0.25, 0.1708], ["Ta", "4c", 0.3393, 0.25, 0.9306], ["S", "4c", 0.2454, 0.25, 0.7854], ["S", "4c", 0.3105, 0.25, 0.5015], ["S", "4c", 0.4758, 0.25, 0.1]]}}, "measured": ["Measured at an unlisted temperature: a = 9.228 Å, b = 3.503 Å and c = 14.209 Å (Teske et al., Zeitschrift für anorganische und allgemeine Chemie 628, 1511, 2002; COD 1535386). The relaxed volume is 3.4% larger. In the measured cell, the relaxed fractional coordinates put every atom within 0.05 Å of its measured place."], "notes_on_the_results": {"notes": ["Relaxed TlTaS₃: space group Pnma, 20 atoms in the primitive cell, 23.75 Å³ per atom, 6.73 g/cm³", "Neighbours: Tl has 8 S at 3.14 to 3.42 Å and 2 Tl at 3.52 Å. Ta has 6 S at 2.24 to 2.75 Å [TaS₆ octahedron, uneven bonds, angles 80 to 99°]. S1 has 1 Ta at 2.24 Å and 4 Tl (2 at 3.14 and 2 at 3.23 Å). S2 has 2 Ta at 2.45 Å (92° apart) and 3 Tl (1 at 3.22 and 2 at 3.42 Å). S3 has 3 Ta (2 at 2.48 and 1 at 2.75 Å) and 1 Tl at 3.34 Å. The shortest Ta–Ta distance is 3.52 Å.", "Formation energy: −0.963 eV per atom, from hcp Tl (space group P6_3/mmc), bcc Ta (space group Im-3m) and orthorhombic S₈ (space group Fddd).", "Magnetism: no moments survive from a start with parallel spins.", "Band gap (r²SCAN): 0.73 eV, indirect, from a point near k = (0.08, 0, 0) to a point near k = (0.25, 0, 0). At their nearest, the two edges' k-points lie 0.11 Å⁻¹ apart. The least direct gap is 0.75 eV, at a point near k = (0.17, 0, 0). Spin–orbit coupling, which is left out, may narrow or close this gap. In our tests on 202 insulators with thallium, pooled over methods from PBE and r²SCAN to hybrids and G₀W₀, it took 0.15 eV off the gap in the median, and up to 1.0. Here k is in the reciprocal axes of the conventional cell."]}, "run_times": {"this_calculation": ["VASP, r²SCAN single point (20 atoms, 12 k-points, spin-polarised, light settings): 7.1 min on 4 vCPUs (AMD EPYC).", "VASP, r²SCAN single point (20 atoms, 64 k-points): 4.0 min on 16 vCPUs (AMD EPYC).", "The learned potential PET-OMat, finite-difference Hessian to precondition DFT's relaxation, 2 runs (20 atoms): 8 to 9 s each on 4 vCPUs.", "VASP, r²SCAN relaxation, 2 runs (20 atoms): 7.0 min (40 k-points, 3 steps) and 9.0 min (20 k-points, 5 steps) on 16 vCPUs (AMD EPYC).", "VASP, r²SCAN single point with band energies (20 atoms, 40 k-points, bands at 112 k-points): 15 min on 16 vCPUs (AMD EPYC).", "Together these used 9.7 vCPU-hours."]}}